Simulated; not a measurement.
{"formula": "Sr2Bi2O7", "space_group": "Imma", "property": "relaxed structure and formation energy", "method": {"name": "r²SCAN", "program": "dft", "known_error": "On oxides and halides in our tests, it missed measured formation enthalpies by 0.07 eV per atom and volumes by 1% on average. Its competing phases and elements may have used any of our builds. Put on one zero, their energies agreed within 0.13 meV per atom in nine of ten, but about one magnetic run in fifty ended in another state."}, "notes": ["A learned potential took the relaxation's first steps, and DFT finished it. No distortion of lower symmetry was looked for, except any that an order of spins or orbitals brings, so the crystal may be unstable against one.", "The values with spin–orbit coupling rest on a further run, with no atom moved. All the others leave it out. In our tests on four compounds of Pb, formation energies lay 0.12 eV per atom below measured enthalpies on average without the coupling, and 0.03 below with it.", "The hull is built from a list of measured and predicted phases of these elements, in the same method. Most of those were relaxed by a learned potential and then loosely by DFT, which in a few left the potential's cell as it was.", "Without spin–orbit coupling, which lowers free atoms of Tl, Pb, Bi and Po, the cohesive energy is too high.", "A label such as Sr1 counts that element's sites, in the structure's order.", "The formation energy is relative to fcc Sr (ferromagnetic in r²SCAN, unlike the real metal; the moments lower that metal by about 8 meV per Sr atom), rhombohedral Bi and O₂ molecules.", "Our list of phases has no other structure of this formula, so none was compared."], "structure": {"cell": {"a": 7.814, "b": 10.811, "c": 7.892}, "sites": [["Sr", "4a", 0, 0, 0], ["Sr", "4c", 0.25, 0.25, 0.25], ["Bi", "4b", 0, 0, 0.5], ["Bi", "4d", 0.25, 0.25, 0.75], ["O", "4e", 0, 0.25, 0.8526], ["O", "8h", 0, 0.0949, 0.2747], ["O", "16j", 0.2115, 0.1185, 0.5599]], "relaxed_in": "r²SCAN", "before_relaxation": {"source": "a guess, made by putting other elements into another crystal's structure, and relaxing or resizing it with learned potentials", "space_group": "Imma", "cell": {"a": 7.795, "b": 10.806, "c": 7.903}, "sites": [["Sr", "4a", 0, 0, 0], ["Sr", "4c", 0.25, 0.25, 0.25], ["Bi", "4b", 0, 0, 0.5], ["Bi", "4d", 0.25, 0.25, 0.75], ["O", "4e", 0, 0.25, 0.8535], ["O", "8h", 0, 0.0948, 0.2741], ["O", "16j", 0.2113, 0.1189, 0.5593]]}}, "values": {"formation_energy_eV_per_atom": -1.875, "energy_above_hull_meV_per_atom": 0, "cohesive_energy_eV_per_atom": 4.42, "band_gap_eV": 0.79, "gap_is_direct": false, "least_direct_gap_eV": 1.04, "density_g_per_cm3": 7.03, "volume_Å3_per_atom": 15.15, "magnetic_order": "none", "formation_energy_with_spin_orbit_eV_per_atom": -1.789, "band_gap_with_spin_orbit_eV": 0.83, "least_direct_gap_with_spin_orbit_eV": 1.06, "dimensions_of_bonding": 3, "is_polar": false, "nearest_neighbours_Å": {"Bi–O": 2.05, "Sr–O": 2.4}, "neighbours": {"Sr1": "8 O (2 at 2.40, 4 at 2.64 and 2 at 2.94 Å) [SrO₈ hexagonal bipyramid]", "Sr2": "8 O (4 at 2.58 and 4 at 2.84 Å) [distorted SrO₈ cube]", "Bi1 and Bi2": "6 O at 2.05 to 2.14 Å [BiO₆ octahedron, angles 79 to 101°]", "O1 and O3": "2 Bi at 2.09 to 2.14 Å (133 to 135° apart) and 2 Sr at 2.64 to 2.94 Å", "O2": "1 Bi at 2.05 Å and 3 Sr (1 at 2.40 and 2 at 2.58 Å)"}, "shortest_distances_of_other_pairs_Å": {"Sr–Sr": 3.87, "Sr–Bi": 3.87, "Bi–Bi": 3.87}, "lowest_mixture_of_other_formulas": [{"formula": "SrBi2O6", "space_group": "P-31m", "share_of_atoms": 0.545, "formation_energy_eV_per_atom": -1.493}, {"formula": "Sr4Bi2O9", "space_group": "P2_1/c", "share_of_atoms": 0.455, "formation_energy_eV_per_atom": -2.206, "structure_is_by_analogy": true}], "energy_above_that_mixture_meV_per_atom": -58}, "notes_on_the_results": {"notes": ["Through its 8 O, Sr1 shares edges with 4 Sr and 6 Bi, and corners with 2 Sr and 2 Bi. Through its 8 O, Sr2 shares edges with 6 Sr and 6 Bi. Through its 6 O, Bi1 shares edges with 6 Sr, and corners with 2 Sr and 4 Bi (Bi–O–Bi 133°). Through its 6 O, Bi2 shares edges with 6 Sr, and corners with 6 Bi (Bi–O–Bi 133 to 135°).", "The relaxed crystal is itself among the listed phases, one built by analogy with a form of Sr₂Sb₂O₇.", "No moments survive from a start with parallel spins.", "The band gap is indirect, from the zone-boundary point k = (0.5, 0, 0.5) to Γ. The least direct gap lies at Γ. Here k is in the reciprocal axes of the conventional cell.", "At its size, the gap in r²SCAN is typically 20 to 40% too narrow, by our tests, and can be under half the real one."]}, "run_times": {"relaxation_and_ground_state": ["The learned potential PET-MAD, first guess at the structure, which DFT may not use (22 atoms): 9 s on 4 vCPUs (Intel Xeon).", "r²SCAN single point, 3 runs (22 atoms): from 13 s (48 k-points) to 27 s (5×5×5 k-mesh) on 4 vCPUs (AMD EPYC), summing to 60 s.", "r²SCAN relaxation (22 atoms, 4×4×4 k-mesh, 5 steps): 12 s on 16 vCPUs (AMD EPYC).", "r²SCAN single point with band energies, 2 runs (22 atoms, 4×4×4 k-mesh): 9 s (bands at 26 k-points) and 15 s (bands at 93 k-points) on 16 vCPUs (AMD EPYC).", "r²SCAN single point with band energies (22 atoms, 4×4×4 k-mesh, bands at 15 k-points): 23 s on 4 vCPUs (AMD EPYC).", "r²SCAN+SOC single point with band energies (22 atoms, 48 k-points, bands at 11 k-points): 16 s on 16 vCPUs (AMD EPYC).", "Together these used 20 vCPU-minutes."]}}